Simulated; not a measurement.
{"formula": "SrMoN3", "space_group": "P1", "property": "point defect", "of": {"defect": "Si on N's site", "site": ["N", "1a", 0.6517, 0.3822, 0.6819]}, "method": {"name": "r²SCAN supercell at one k-point, searched from several starting structures in PBEsol, corrected for its size, and set against HSE06's band edges", "program": "VASP 6.6.1, with our DFT code for the band edges and the permittivity, and pydefect 0.10.1 for the correction", "known_error": "Twenty-four acceptors' levels were 0.26 eV from measured ones on average, and mostly too deep; formation energies were 0.5 eV off for Schottky and Frenkel pairs, nearly all in halides, and a like calculation of neutral oxygen vacancies was 0.8 eV off."}, "caution": "Some of these results are doubtful; see the notes after them.", "structure": {"cell": {"a": 3.665, "b": 6.319, "c": 6.616, "alpha": 109.94, "beta": 96.42, "gamma": 90.7}, "sites": [["Sr", "1a", 0, 0, 0], ["Sr", "1a", 0.0637, 0.5366, 0.4672], ["Mo", "1a", 0.4763, 0.5125, 0.984], ["Mo", "1a", 0.5392, 0.037, 0.4802], ["N", "1a", 0.0642, 0.1056, 0.4229], ["N", "1a", 0.5127, 0.337, 0.1422], ["N", "1a", 0.5221, 0.8096, 0.1673], ["N", "1a", 0.5531, 0.8701, 0.6455], ["N", "1a", 0.6517, 0.3822, 0.6819], ["N", "1a", 0.9462, 0.4907, 0.8427]], "relaxed_in": "r²SCAN", "starting_structure": "a calculated one from the Alexandria database"}, "values": {"host_band_gap_eV": 1.42, "stable_charges": null, "transition_levels": [{"charges": "+3/+2", "above_valence_band_eV": 0.77, "below_conduction_band_eV": 0.66}, {"charges": "+2/+1", "above_valence_band_eV": null, "below_conduction_band_eV": null}], "formation_energy_with_fermi_level_at_valence_band_top_eV": {"+3": 1.17, "+2": 1.94, "+1": null}, "formation_energy_with_fermi_level_in_mid_gap_eV": 3.31, "growth_for_these_energies": {"chemical_potentials_from_elements_at_0_K_eV": {"Si": -3.14, "N": 0.0}, "in_equilibrium_with": ["the phases into which the crystal would decompose, in its place", "solid Sr₂Mo₂N₅ (structure by analogy)", "solid MoSi₂N₄ from our own calculations", "solid Sr₃Mo₂N₆ (structure by analogy)"]}, "unpaired_electrons": {"+3": 0, "+2": 1, "+1": 0}}, "ground_state": {"method": "r²SCAN", "program": "our DFT code", "energy_above_hull_meV_per_atom": 54, "magnetic_order": "none"}, "notes_on_the_results": {"notes": ["Charges from +3 to −1 were calculated, in a supercell of 60 atoms whose images lie 9.7 Å apart. There, at one mean-value k-point, away from Γ, VASP relaxed 17 defect structures with PBEsol, and then, with r²SCAN, the best at each charge that the defect held. A relaxation stops, often at its first step in the second functional, once it is predicted to gain under 4 meV more in the first or 8 meV in the second, and that gain is counted. One that runs out of steps may have up to 50 meV left. The size correction (after Kumagai and Oba) uses a static permittivity of 13 to 22 by axis. Of three sites it is on the one that is lowest at a charge of −1, by 2.22 and 3.83 eV in PBEsol. Its other charges were started only there, and on another site its levels may differ. Of the six sites that N has, only three were calculated.", "Aligned by the mean electrostatic potential, HSE06's valence-band top lies 0.44 eV below r²SCAN's, and its conduction-band bottom 0.15 eV above r²SCAN's, whose gap is 0.84 eV with the supercell's settings. Unless it is said below, a deep level stays put while those edges move, so its depth changes by that edge's shift.", "It isn't known whether the defect can turn negative.", "At a charge of 0, with one unpaired electron and 59% of the atoms' spin on three Mo, it has 2 N at 1.72 Å, where N had 1 N at 1.41 Å, and lies 1.4 Å off the site. At a charge of +2, with one unpaired electron and 57% of the atoms' spin on three Mo, it has 2 N at 1.68 to 1.71 Å, where N had 1 N at 1.41 Å, and lies 1.6 Å off the site. At a charge of +3, it has 2 N at 1.70 Å, where N had 1 N at 1.41 Å, and lies 1.6 Å off the site.", "By these energies the crystal can't form from N₂ at 1000 K and 1 bar (−1.03 eV for N), so, of the growths that its competing phases allow, the one that needs the least of that gas is taken, whether or not it is the best. These energies put the crystal 53 meV per atom above its competing phases of other formulas, so it is taken as level with them, which narrows the chemical potentials' range or fixes them.", "The charge +1 misses being stable by 0.38 eV. But its electron is taken to move with the conduction-band bottom from r²SCAN to HSE06, which adds 0.30 eV, while those at 0 aren't, in much the same structure. So it may be stable, and its energy and levels aren't settled. Whether a charge more negative than +1 is stable isn't known, since that turns on an energy that this method can't give.", "These numbers aren't settled, and are only for information. The charges that came out stable are +3, +2 and 0. With the Fermi level at the valence-band top, the formation energy came out at 3.22 eV at a charge of +1, 3.74 eV at 0 and 5.23 eV at −1. Counted from the valence-band top, the runs put the level (+2/0) at 0.90 eV.", "No growth is in equilibrium with so unstable a crystal. Its own atoms' chemical potentials are on average 0.05 eV higher than those that are used, and one element's may be many times that, which would shift the formation energies, but not the levels. The supercell's shape and volume were held, and the strain around this Si reaches its images, so the formation energies may be too high or too low.", "Its structure at a charge of +1 isn't described here, and may differ by bonds that are broken or made. Only the nearest neighbours are listed, so longer bonds may be left out.", "The remaining notes are on the crystal's structure and ground state.", "Learned potentials relaxed some other structures of this formula and put them higher, and DFT didn't calculate them, so one may still be lower.", "At its size, the gap in r²SCAN is typically 20 to 40% too narrow, by our tests, and can be under half the real one."]}, "run_times": {"this_property": ["Our DFT code, r²SCAN single point (10 atoms, 60 k-points): 8 s on 4 vCPUs (AMD EPYC).", "Our DFT code, HSE06 single point with band energies (10 atoms, 128 k-points, bands at 4 k-points): 2.5 min on 16 vCPUs (AMD EPYC).", "Our DFT code, r²SCAN single point with band energies (10 atoms, 128 k-points, bands at 4 k-points): 14 s on 4 vCPUs (AMD EPYC).", "Our DFT code, r²SCAN DFPT Γ-point phonons, permittivity and Born charges with their ground state (10 atoms, 180 k-points, further k-points of its own for the field's response): 71 s on 16 vCPUs (AMD EPYC).", "pydefect, finite-size charge corrections, 24 runs: 2 to 4 s each on 4 vCPUs, summing to 63 s.", "Its runs, timed or not, include those on the perfect crystal, and any on an element, but not those behind its hull of competing phases."]}}